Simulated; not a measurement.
{"formula": "TiPd3", "space_group": "P6_3/mmc", "property": "plasma frequency and Fermi velocity", "method": {"name": "r²SCAN", "program": "The DFT code and BoltzTraP2 26.3.1", "known_error": "In our tests on 28 metals, its plasma frequencies missed the measured ones by 13% in the median and were mostly too high, most of all in the magnets Fe and FeSn, at 1.7 and 2.6 times the measured."}, "notes": ["BoltzTraP2 interpolated the bands from 915 irreducible k-points. The sums over the Fermi surface are at 300 K, without spin–orbit coupling. The plasma frequency is Drude's, unscreened. All electrons are taken to have one mean free path λ, which isn't calculated. Correlations that make electrons heavier are left out.", "The remaining notes are on the crystal's structure and ground state.", "A crystal with this formula and space group has been made, but this one began from another, predicted structure, and needn't have the same arrangement of atoms."], "values": {"plasma_frequency_eV": 2.81, "rms_fermi_velocity_1e5_m_per_s": 2.84, "resistivity_times_mean_free_path_1e-16_ohm_m2": 24.7, "lowest_plasma_frequency_eV": 2.69, "highest_plasma_frequency_eV": 3.04, "resistivity_times_mean_free_path_along_best_axis_1e-16_ohm_m2": 15.7, "resistivity_times_mean_free_path_along_worst_axis_1e-16_ohm_m2": 34.8}, "structure": {"cell": {"a": 5.52, "c": 4.477}, "sites": [["Ti", "2c", "1/3", "2/3", 0.25], ["Pd", "6h", 0.8326, 0.6652, 0.25]], "relaxed_in": "r²SCAN", "starting_structure": "a calculated one from the Alexandria database"}, "ground_state": {"method": "r²SCAN", "program": "dft", "energy_above_hull_meV_per_atom": 14, "magnetic_order": "none"}, "notes_on_the_results": {"notes": ["The plasma frequency is 2.69 eV in the ab plane and 3.04 along c, with a root mean square of 2.81. On their own k-mesh, these sums have 0.55 states per eV and atom at the Fermi level.", "The resistivity times λ is 34.8 × 10⁻¹⁶ Ω m² in the ab plane and 15.7 along c, with a harmonic mean of 24.7.", "The remaining notes are on the crystal's structure and ground state.", "The crystal lies 14 meV per atom above another structure of this formula, one from the Materials Project in space group P6_3/mmc too but with its atoms arranged differently."]}, "run_times": {"this_property": ["r²SCAN single point with band energies, 2 runs (8 atoms, 441 k-points): 18 s (bands at 72 k-points) and 23 s (bands at 152 k-points) on 4 vCPUs (AMD EPYC).", "r²SCAN single point with band energies, 5 runs (8 atoms, 441 k-points): from 9 s (bands at 363 k-points) to 14 s (bands at 915 k-points) on 16 vCPUs (AMD EPYC), summing to 61 s.", "BoltzTraP2, band interpolation and Boltzmann transport, 4 runs (8 atoms): from 5 s (5 bands, 72 irreducible k-points) to 11 s (5 bands, 915 irreducible k-points) on 4 vCPUs (AMD EPYC), summing to 27 s.", "Together these used 21 vCPU-minutes."]}}